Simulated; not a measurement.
{"formula": "GdFe4B", "space_group": "P6/mmm", "property": "surface energy and work function", "of": {"face": "(1 0 -1 1)", "terminations": ["Gd, with Fe at 0.62 Å beneath it as cut", "Fe, with Fe at 0.18 Å and 2 Fe at 0.44 Å beneath it as cut"]}, "method": {"name": "r²SCAN on a slab", "program": "dft", "known_error": "In our r²SCAN tests on four faces of Fe and Ni, work functions were 0.25 to 1.0 eV too low, and Fe's mean surface energy matched measurement; other magnets' are untested."}, "notes": ["The slab was started in the crystal's magnetic order, and no other was tried at the face.", "The surface stress is rough: in our test on one face of a metal, it went from 0.8 to 1.9 N/m with the mesh and the thickness.", "The moments are sizes, for each element's outermost atoms, however deep those lie. Each is within a sphere whose radius is about 0.4 of its atom's shortest bond, so a change in that bond at the face changes the value by that alone.", "The cut breaks 28.3 Gd–Fe (2.94 to 3.25 Å), 23.6 Fe–Fe (2.50 to 2.94 Å), 7.1 Gd–B (2.94 Å), 4.7 Fe–B (2.11 Å) and 2.4 Gd–Gd (3.54 Å) bonds per nm², for the two new faces together.", "The slab's two sides differ, so its energy and stress are their means, and any pair of numbers is in the order of the terminations.", "The slab is bare and stoichiometric. A learned potential (PET-OMat, with Tb for Gd) chose its cut and starting positions, from which r²SCAN relaxed it, with its middle held. A reconstruction may have been missed, and no other thickness was tried.", "The remaining notes are on the crystal's structure and ground state.", "r²SCAN can give a metal moments that are too large, or that the real one lacks, and can choose the wrong order."], "structure": {"cell": {"a": 5.093, "c": 7.072}, "sites": [["Gd", "1a", 0, 0, 0], ["Gd", "1b", 0, 0, 0.5], ["Fe", "2c", "1/3", "2/3", 0], ["Fe", "6i", 0.5, 0, 0.2851], ["B", "2d", "1/3", "2/3", 0.5]], "relaxed_in": "r²SCAN", "starting_structure": "a calculated one from the Materials Project", "slab": {"atoms": 36, "thickness_A": 11.2, "surface_cell": {"a": 5.09, "b": 8.72, "gamma": 73.0}}}, "values": {"mean_surface_energy_J_per_m2": 2.18, "work_function_eV": [3.03, 4.15], "mean_tensile_surface_stress_averaged_over_directions_N_per_m": 0.8, "outer_atoms_move_out_from_slab_middle_A": [{"Gd": -0.01}, {"Fe": -0.07}], "moment_within_spheres_of_topmost_atoms_μB": [{"Gd": 7.31, "Fe": 3.01}, {"Gd": 7.34, "Fe": 2.99}], "their_moment_within_spheres_in_the_crystal_μB": [{"Gd": 7.31, "Fe": 2.82}, {"Gd": 7.35, "Fe": 2.82}]}, "ground_state": {"method": "r²SCAN", "program": "dft", "energy_above_hull_meV_per_atom": 0, "magnetic_order": "ferrimagnetic"}, "notes_on_the_results": {"notes": ["Another cut of this face gives 2.17 J/m²."]}, "run_times": {"this_property": ["The learned potential PET-OMat, first guess at the structure, which DFT may not use (12 atoms): 7 s on 4 vCPUs (AMD EPYC).", "The learned potential PET-OMat, screening and relaxations of candidate slabs, 3 runs (at most 96 atoms): from 58 s (1 face) to 2.7 min (12 faces) on 16 vCPUs (AMD EPYC), summing to 5.1 min.", "r²SCAN relaxation in a fixed cell, 4 runs (spin-polarised, cell with vacuum): from 88 s (24 atoms, 64 k-points, 6 steps) to 8.5 min (36 atoms, 64 k-points, 5 steps) on 16 vCPUs, summing to 17 min.", "r²SCAN single point, 8 runs (spin-polarised): from 30 s (12 atoms, 1,210 k-points) to 6.8 min (24 atoms, 792 k-points) on 16 vCPUs, summing to 22 min.", "Together these used 12 vCPU-hours.", "These runs were for 4 cuts of its faces together."]}}